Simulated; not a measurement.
{"material": "amorphous Si₆₂B₃₈ oxynitride with 54% N", "family": "silicate glasses and oxynitrides", "design": {"base": "B", "second": "Si", "second_percent": 62, "third": null, "third_percent": 0, "fourth": null, "fourth_percent": 0, "nitrogen": 54}, "nominal_atomic_percent": {"B": 15.67, "N": 31.73, "O": 27.03, "Si": 25.56}, "method": "One cell of this glass, which learned potentials quenched from the melt and DFT then relaxed. One cell's values scatter about the glass's. Springs kept the hot anions from pairing. So fast a quench leaves more disorder than a real glass has, and the composition may really crystallise or unmix. VASP then calculated the cells in r²SCAN+rVV10 at one k-point, without spin. A cell counts as relaxed if no force is over 0.15 eV/Å. A learned potential proposes how the ions follow a strain or a field, and directions in which it slides are pinned. That can leave one cell's modulus a fifth too high. The moduli are Voigt's averages, an upper bound. Neighbours are counted within 1.32 times the cation's usual distance to its three nearest anions, and their means are over the cations. The mean bond length averages each kind of bond's median. The formation energy is from the elements' crystals and molecules, whose runs had their own cutoff and k-meshes, with no correction. The electrons' responses are plain r²SCAN's. The spectrum is of independent electrons on a finer mesh, with the empty bands raised by HSE06's shift. Tauc's line is fitted where α is 30,000 to 200,000 per cm, and no gap is given where it ends well below the cells' lowest transitions. The index is at 633 nm, from ε∞ in a finite field, with that spectrum's dispersion.", "check_against_measurements": {"summary": "Against measurements on dense films and bulk glasses of oxides and oxynitrides, this method's mean error, and its root-mean-square error in a change, were: density 1% low and 5% (45 cases); Young's modulus 18% low and 21% (29 cases); index 1% high and 3% (34 cases); dielectric constant κ 3% low and 37% (76 cases); Tauc gap 13% low and 23% (31 cases, and 1 with no value). Over amorphous materials of all sorts, they were 1% high and 2% for 50 bond lengths, and 1% high and 13% for 53 coordination numbers. No formation energy or thermal conductivity was compared.", "properties": {"density": {"bar": "met", "least_change_taken_as_resolved": "12%"}, "Young's modulus": {"bar": "missed, with an error in a change of 21% (23% among films), against a bar of 11% and 64% for predicting no change", "least_change_taken_as_resolved": "26%"}, "refractive index": {"bar": "missed, with an error in a change of 4.1% among films, against a bar of 3.5% and 19% for predicting no change", "least_change_taken_as_resolved": "7%"}, "dielectric constant κ": {"bar": "missed, with an error in a change of 37% (45% among films), against a bar of 15% and 90% for predicting no change", "least_change_taken_as_resolved": "57%"}, "Tauc gap": {"bar": "missed, with an error in a change of 23%, against a bar of 9% and 39% for predicting no change", "least_change_taken_as_resolved": "26%"}, "mean bond length": {"bar": "missed, with an error in a change of 2.7% among films, against a bar of 2% and 22% for predicting no change", "least_change_taken_as_resolved": "4%"}, "mean coordination number": {"bar": "missed, with an error in a change of 13% (15% among films), against a bar of 10% and 69% for predicting no change", "least_change_taken_as_resolved": "17%"}}}, "caution": "Some of these results are doubtful; see the notes after them.", "atoms_in_the_cell": {"B": 15, "N": 31, "O": 26, "Si": 25}, "density_g_per_cm3": 2.508, "youngs_modulus_gpa": 122.569, "mean_coordination": 3.625, "mean_bond_length_angstrom": 1.621, "formation_energy_ev_per_atom": -1.675, "static_dielectric_constant": 6.275, "refractive_index": 1.762, "tauc_gap_ev": 4.407, "bulk_modulus_gpa": 81.836, "shear_modulus_gpa": 49.013, "electronic_dielectric_constant": 3.036, "hse06_gap_between_levels_at_gamma_ev": 4.579, "failures": [], "structure_from_the_learned_potential": {"cubic_cell_side_angstrom": 10.443, "positions_angstrom": {"B": [[3.48, 9.425, 0.975], [8.578, 0.364, 4.35], [9.278, 4.496, 2.859], [2.848, 3.036, 7.453], [5.503, 7.608, 8.623], [7.434, 3.357, 8.931], [4.909, 4.718, 1.494], [3.14, 3.705, 0.026], [3.693, 7.579, 6.84], [9.5, 2.672, 4.561], [0.136, 6.293, 3.889], [2.873, 9.87, 7.403], [1.342, 6.895, 5.921], [1.434, 2.34, 9.166], [2.685, 10.359, 3.075]], "N": [[1.047, 7.2, 9.506], [9.582, 7.359, 3.838], [8.505, 4.941, 1.757], [6.611, 10.164, 0.846], [3.575, 9.011, 6.412], [5.117, 7.162, 7.181], [4.136, 7.699, 3.732], [2.403, 6.9, 6.952], [0.158, 7.578, 6.454], [9.729, 1.252, 4.378], [1.465, 2.893, 7.816], [6.926, 10.381, 7.22], [4.122, 3.102, 7.238], [4.337, 8.253, 1.012], [6.791, 7.592, 2.167], [2.749, 2.437, 9.874], [8.818, 3.333, 3.518], [6.181, 4.065, 8.81], [8.193, 0.585, 9.311], [9.436, 7.409, 0.98], [0.29, 1.512, 9.6], [2.564, 9.326, 2.097], [7.477, 2.605, 7.607], [7.413, 0.841, 3.552], [8.078, 5.849, 9.597], [9.572, 3.31, 5.88], [6.032, 8.723, 9.382], [8.586, 9.601, 5.136], [1.638, 9.507, 8.043], [8.14, 3.099, 10.146], [5.464, 1.394, 9.208]], "O": [[6.242, 6.31, 4.647], [4.024, 3.782, 1.082], [2.634, 4.884, 9.99], [5.901, 9.166, 4.982], [2.218, 6.613, 1.563], [8.888, 1.294, 1.365], [8.775, 9.444, 2.412], [7.543, 7.722, 6.495], [0.22, 5.114, 0.328], [9.815, 9.0, 8.87], [3.414, 0.571, 7.919], [6.564, 2.968, 2.207], [3.649, 10.37, 4.065], [1.31, 6.393, 4.648], [1.405, 1.615, 5.685], [5.282, 6.532, 9.489], [7.351, 5.161, 6.575], [6.841, 3.046, 5.073], [6.119, 4.817, 0.724], [4.837, 5.546, 2.537], [10.434, 5.096, 3.27], [0.646, 9.641, 0.289], [1.74, 0.91, 3.156], [3.522, 10.423, 0.084], [0.759, 9.51, 4.739], [9.748, 1.046, 7.201]], "Si": [[7.157, 9.25, 6.027], [7.844, 3.673, 6.228], [3.798, 1.092, 9.428], [1.596, 5.982, 0.143], [5.598, 6.853, 3.272], [8.593, 7.838, 2.426], [0.849, 0.657, 4.475], [0.523, 10.227, 9.188], [8.169, 0.921, 7.658], [6.481, 6.534, 6.246], [1.152, 7.832, 7.876], [10.344, 8.252, 10.29], [6.579, 10.403, 9.449], [6.495, 5.499, 9.609], [9.106, 1.642, 10.253], [7.427, 3.826, 1.115], [7.293, 2.525, 3.589], [6.002, 8.546, 0.783], [3.217, 7.746, 2.254], [5.534, 2.706, 8.054], [9.926, 8.513, 5.138], [9.159, 5.806, 0.402], [7.794, 0.212, 1.968], [4.293, 9.093, 4.839], [0.279, 2.255, 6.677]]}}, "structure_relaxed_by_dft": {"cubic_cell_side_angstrom": 10.432, "positions_angstrom": {"B": [[3.479, 9.383, 0.956], [8.568, 0.359, 4.326], [9.248, 4.493, 2.881], [2.848, 3.068, 7.411], [5.489, 7.604, 8.583], [7.457, 3.343, 8.918], [4.897, 4.705, 1.508], [3.135, 3.686, 0.037], [3.673, 7.569, 6.822], [9.496, 2.671, 4.546], [0.136, 6.289, 3.887], [2.846, 9.868, 7.384], [1.334, 6.899, 5.917], [1.448, 2.367, 9.155], [2.651, 10.34, 3.054]], "N": [[1.054, 7.195, 9.517], [9.568, 7.352, 3.836], [8.486, 4.945, 1.773], [6.609, 10.141, 0.825], [3.571, 9.008, 6.412], [5.106, 7.161, 7.141], [4.148, 7.699, 3.741], [2.379, 6.903, 6.956], [0.134, 7.566, 6.45], [9.711, 1.25, 4.362], [1.477, 2.914, 7.8], [6.961, 10.347, 7.263], [4.126, 3.115, 7.207], [4.333, 8.2, 1.006], [6.782, 7.581, 2.162], [2.757, 2.427, 9.868], [8.776, 3.334, 3.529], [6.21, 4.056, 8.791], [8.225, 0.584, 9.312], [9.439, 7.402, 1.001], [0.299, 1.536, 9.576], [2.568, 9.298, 2.084], [7.524, 2.594, 7.603], [7.387, 0.838, 3.549], [8.054, 5.872, 9.618], [9.575, 3.305, 5.872], [6.021, 8.703, 9.358], [8.572, 9.6, 5.139], [1.622, 9.499, 8.033], [8.137, 3.098, 10.148], [5.457, 1.384, 9.166]], "O": [[6.262, 6.291, 4.63], [4.008, 3.776, 1.103], [2.627, 4.87, 9.985], [5.901, 9.188, 4.981], [2.203, 6.593, 1.581], [8.861, 1.299, 1.38], [8.753, 9.438, 2.422], [7.535, 7.71, 6.492], [0.213, 5.094, 0.333], [9.815, 8.954, 8.854], [3.369, 0.59, 7.91], [6.53, 2.98, 2.216], [3.61, 10.355, 4.059], [1.324, 6.424, 4.628], [1.42, 1.619, 5.654], [5.267, 6.514, 9.433], [7.363, 5.151, 6.563], [6.827, 3.023, 5.094], [6.103, 4.816, 0.721], [4.831, 5.541, 2.547], [10.419, 5.078, 3.294], [0.607, 9.66, 0.302], [1.717, 0.914, 3.123], [3.56, 10.37, 0.057], [0.754, 9.498, 4.731], [9.786, 1.022, 7.184]], "Si": [[7.154, 9.241, 6.032], [7.861, 3.661, 6.223], [3.797, 1.083, 9.414], [1.592, 5.964, 0.151], [5.6, 6.848, 3.271], [8.577, 7.83, 2.434], [0.84, 0.66, 4.455], [0.503, 10.23, 9.172], [8.213, 0.917, 7.661], [6.48, 6.515, 6.232], [1.107, 7.831, 7.879], [10.338, 8.246, 10.303], [6.591, 10.387, 9.382], [6.478, 5.494, 9.599], [9.114, 1.655, 10.262], [7.417, 3.825, 1.124], [7.26, 2.519, 3.596], [5.99, 8.527, 0.766], [3.22, 7.719, 2.264], [5.517, 2.72, 8.044], [9.905, 8.504, 5.142], [9.148, 5.803, 0.417], [7.767, 0.211, 1.967], [4.293, 9.101, 4.837], [0.308, 2.266, 6.664]]}}, "notes_on_the_results": {"known_limit": "Over the 6 cells of amorphous Si₆₂B₃₈ oxynitride with 54% N, 9 of the 94 B atoms have only two neighbours. The learned potential's fast quench often leaves such atoms, so boron's coordination here, and the properties that depend on it, needn't be a real glass's."}, "run_times": ["melt and quench on the learned potential PET-MAD-S 1.6 (with VASP's single points, to correct its pressure), 6 runs (97 to 102 atoms): 6,921 to 7,975 s each on 4 vCPUs (AMD EPYC).", "r²SCAN+rVV10 relaxation in VASP, 6 runs (97 to 102 atoms): 321 to 568 s each on 16 vCPUs (AMD EPYC, Intel Xeon).", "r²SCAN response to a field in VASP, 4 runs (97 to 102 atoms): 388 to 1,581 s each on 16 vCPUs (AMD EPYC, Intel Xeon).", "r²SCAN+rVV10 force constants in VASP, 4 runs (97 to 102 atoms): 354 to 628 s each on 16 vCPUs (AMD EPYC, Intel Xeon).", "r²SCAN+rVV10 elastic constants in VASP, 6 runs (97 to 102 atoms): 450 to 1,198 s each on 16 vCPUs (AMD EPYC, Intel Xeon).", "HSE06 levels in VASP, 4 runs (97 to 102 atoms): 54 to 188 s each on 16 vCPUs (AMD EPYC, Intel Xeon).", "r²SCAN optical spectrum in VASP, 4 runs (97 to 102 atoms): 356 to 721 s each on 16 vCPUs (AMD EPYC)."]}